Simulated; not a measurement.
{"formula": "Sr2YbI6", "space_group": "P-31m", "property": "electric field gradients and quadrupole couplings", "method": {"name": "r²SCAN+rVV10", "program": "dft", "known_error": "In our tests on 74 crystals, 83 quadrupole couplings of various elements lay typically 10% from the measured ones, and within 25% four times in five, though small ones can be far off."}, "notes": ["The gradients are for atoms at rest. Vzz is the tensor's principal value of largest size. A coupling is the size of eQVzz/h, for the isotope's tabulated quadrupole moment Q (Stone, IAEA, INDC(NDS)-0833, 2021).", "Spin–orbit coupling is left out, which can move the gradients at and beside Yb and I. In our tests it moved some heavy elements' by next to nothing, and Bi's in Bi₂Se₃ by over half.", "The remaining notes are on the crystal's structure and ground state.", "r²SCAN binds trivalent Yb too weakly, by about 0.6 eV for each Yb atom beyond its usual error, and divalent YbCl₂ by 0.4, in our tests against measurement.", "r²SCAN puts ytterbium's filled 4f states too high, so the real gap may be much wider than r²SCAN's.", "With spin–orbit coupling a gap in r²SCAN+rVV10 is usually too narrow, so it needn't be nearer the real one than the gap without."], "caution": "Some of these results are doubtful; see the notes after them.", "values": {"sites": {"Sr": {"Vzz_1e21_V_per_m2": 0.097, "asymmetry": 0.0, "isotope": "87Sr", "quadrupole_coupling_size_MHz": 0.713, "highest_NQR_line_MHz": 0.119}, "Yb": {"Vzz_1e21_V_per_m2": 1.25, "asymmetry": 0.0}, "I": {"Vzz_1e21_V_per_m2": 15.6, "asymmetry": 0.98, "isotope": "127I", "quadrupole_coupling_size_MHz": 260, "highest_NQR_line_MHz": 68.9}}}, "structure": {"cell": {"a": 8.013, "c": 7.043}, "sites": [["Sr", "2c", "1/3", "2/3", 0], ["Yb", "1b", 0, 0, 0.5], ["I", "6k", 0.3288, 0, 0.2616]], "relaxed_in": "r²SCAN+rVV10", "starting_structure": "a calculated one from the Alexandria database"}, "ground_state": {"method": "r²SCAN+rVV10", "program": "dft", "energy_above_hull_meV_per_atom": 52, "magnetic_order": "none"}, "notes_on_the_results": {"notes": ["By Löwdin's projections, I's p orbital along the axis of Vzz holds 1.73 electrons, and the two across it 1.81 each on average. These counts move charge from anions to cations, so they compare only between sites with like neighbours, and to about 0.03 electron. In our tests an imbalance of under 0.2 electron followed the gradient poorly.", "Where the asymmetry is near 1, Vzz's sign and axis say little."]}, "run_times": {"this_property": ["r²SCAN+rVV10 single point with electric field gradients (9 atoms, 150 k-points): 35 s on 4 vCPUs (Intel Xeon).", "r²SCAN+rVV10 single point (9 atoms, 150 k-points): 74 s on 4 vCPUs (Intel Xeon).", "Together these used 7.3 vCPU-minutes."]}}